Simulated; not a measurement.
{"formula": "LiTaO3", "space_group": "P4/mbm", "property": "refractive index and optical absorption", "method": {"name": "r²SCAN by independent particles, moved to HSE06's gap, without excitons, local fields, phonons or spin–orbit coupling", "program": "dft", "known_error": "In our tests on 54 crystals with direct gaps over 1.2 eV, it missed the refractive index measured below the gap by 3% on average, while Abbe numbers were about a quarter too high, and absorption near the edge was often only half the measured."}, "notes": ["The onsets share the error of HSE06's gap. In our tests on 25 oxides of early transition metals to which it gave 2 to 4 eV, HSE06 missed the measured gap, mostly an edge of absorption, by 0.4 eV on average, and was usually too wide.", "The remaining notes are on the crystal's structure and ground state.", "The gap in r²SCAN is typically 20 to 30% too narrow, by our tests.", "With spin–orbit coupling a gap in r²SCAN is usually too narrow, so it needn't be nearer the real one than the gap without."], "caution": "Some of these results are doubtful; see the notes after them.", "structure": {"cell": {"a": 5.379, "c": 3.916}, "sites": [["Li", "2c", 0, 0.5, 0.5], ["Ta", "2a", 0, 0, 0], ["O", "2b", 0, 0, 0.5], ["O", "4g", 0.1785, 0.6785, 0]], "relaxed_in": "r²SCAN", "starting_structure": "a calculated one from the Alexandria database"}, "values": {"refractive_index_at_long_wavelengths": 2.1, "electronic_permittivity": 4.39, "refractive_index_at_589_nm": 2.16, "refractive_index_at_589_nm_by_polarisation": {"across c": 2.16, "along c": 2.15}, "birefringence_at_long_wavelengths": 0.008, "birefringence_at_589_nm": 0.01, "abbe_number": 25, "onset_of_direct_absorption_at_1_per_μm_eV": 4.73, "onset_above_band_gap_eV": 0.85, "onset_of_direct_absorption_at_10_per_μm_eV": 4.81, "direct_absorption_at_589_nm_per_μm": 0, "efficiency_of_an_ideal_solar_cell_0.5_μm_thick_by_direct_absorption_percent": 0.0}, "measured": ["Measured on LiTaO3 (R3c): electronic permittivity 4.53 (single crystal, along c, 300 K, infrared reflectivity fit).", "Measured on LiTaO3 (R3c): electronic permittivity 4.75 (single crystal, at 500 nm, along c, square of index near 500 nm, not long-wavelength limit).", "Measured on LiTaO3 (R3c): electronic permittivity 4.5 (single crystal, in the basal plane, 300 K, infrared reflectivity fit).", "Measured on LiTaO3 (R3c): refractive index 2.175 (single crystal, at 589 nm).", "Measured on LiTaO3 (R3c): refractive index 2.18 (single crystal, at 630 nm, in the basal plane).", "Measured on LiTaO3 (point group 3m, R3c): refractive index 2.18 (along c, 303 K).", "Measured on LiTaO3 (R3c): refractive index 2.18.", "Measured on LiTaO3 (R3c): refractive index 2.18 (single crystal, in the basal plane, ordinary index).", "Measured on LiTaO3 (R3c): refractive index 2.18 (at 633 nm, zero field).", "Measured on LiTaO3 (R3c): refractive index 2.19 (at 600 nm, along c, 298 K).", "Measured on LiTaO3 (R3c): size of the birefringence 0.002 (at 632.8 nm).", "Measured on LiTaO3 (R3c): size of the birefringence 0.006 (single crystal, at 589 nm).", "Measured on LiTaO3 (R3c): size of the birefringence 0.002 (stoichiometric, negative sign)."], "ground_state": {"method": "r²SCAN", "program": "dft", "energy_above_hull_meV_per_atom": 104, "magnetic_order": "none"}, "notes_on_the_results": {"notes": ["Every transition is moved up by 0.98 eV, which makes the least direct gap 4.25 eV, as in HSE06. The band gap in HSE06 is 3.88 eV, and without phonons nothing is absorbed between the two.", "The transition across r²SCAN's least direct gap, at Γ, is forbidden or nearly so: its Kane energy 2|p|²/m is under 0.01 eV. The first transition at that point whose mean Kane energy is 1 eV or more lies 0.53 eV higher.", "Direct absorption that is under 1 per μm, but can still matter in a thick piece, begins at the least direct gap of 4.25 eV.", "Some polarisation reaches 1 per μm at 4.65 eV, and at 4.75 eV all of them do, a spread of 0.09 eV. By axis, it is first reached at 4.75 eV across c and 4.65 eV along c.", "Up to 11 eV, the mean ε₂, smoothed by 0.1 eV, has a peak of 7.4 at 7.3 eV.", "Spin–orbit coupling, which is left out, narrows the least direct gap by 0.19 eV, and may move the onsets by as much.", "The remaining notes are on the crystal's structure and ground state.", "The crystal lies 104 meV per atom above another structure of this formula, a measured one (COD 2101846) in space group R3c."]}, "run_times": {"this_property": ["HSE06 single point with band energies (10 atoms, 108 k-points, bands at 3 k-points): 13 s on 16 vCPUs (AMD EPYC).", "r²SCAN single point with independent-particle optics (10 atoms, 144 k-points, 36-point k-mesh for the optics, 71 bands, k·p interpolation between the k-points): 31 s on 4 vCPUs (AMD EPYC).", "r²SCAN single point with independent-particle optics (10 atoms, 144 k-points, 1 k-point for the optics, 26 empty bands): 6 s on 4 vCPUs (AMD EPYC).", "Together these used 5.9 vCPU-minutes."]}}